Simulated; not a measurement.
{"title": "On bare anatase TiO₂(101), one Ti atom takes 1 CF₃COO", "sort": "removal by an acid", "process": "A model of a step in thermal atomic layer etching. Materials and reagents are varied systematically, so this pair needn't be a known or workable etch.", "surface": "bare anatase TiO₂(101). The reacting atom is one of the top Ti atoms, chosen for its low coordination. It starts with 5 O as neighbours.", "notation": "Each energy is that of its equation's right side less the left, so it's negative where energy is released. What isn't in square brackets is a gas.", "series": [{"series": "On oxides, a metal atom takes 1 CF₃COO", "what_changes": "the surface", "here": "bare anatase TiO₂(101)"}, {"series": "On bare anatase TiO₂(101), one Ti atom takes 1 of an anionic ligand", "what_changes": "the ligand", "here": "CF₃COO"}, {"series": "On bare anatase TiO₂(101), one Ti atom takes one CF₃COO after another", "what_changes": "their number", "here": 1}], "method": {"slab": "The slab was cut from the bulk crystal, with 4 corrugated layers, of which the lowest is held. Its back is bare and relaxed. For this record DFT relaxed all but the 48 held atoms of the slab's 192 (Ti₆₄O₁₂₈), in a periodic cell of 12.73 by 12.73 Å at 107° (1.55 nm²) that is 32.5 Å high.", "dft": "Plane-wave PAW DFT in our DFT code, with a cutoff of 570 eV (around which the plane waves fade out), the Γ point alone, Gaussian smearing of 0.02 eV and a dipole correction. Each gas is one molecule in a box, at the same cutoff. Structures were converged on r²SCAN+rVV10's own forces, to 0.03 eV/Å unless a doubt says otherwise, by our optimiser, in which a learned potential only chooses the next point. Each energy is then a single point with a search for lower electronic states, magnetic ones included. The values in HSE06-D3(BJ), rev-vdW-DF2, RPBE and ωB97M-V are such single points on r²SCAN+rVV10's structures, and not those methods' own minima or saddles. RPBE has no dispersion term, so can put a state that dispersion binds, as it does a large adsorbed molecule, far too high.", "search": "Each changed surface was searched with the potential PET-MAD-S 1.6, learned from r²SCAN without spin, with D3(BJ) added, in 432 relaxations from random starts, short hot dynamics, ligands placed anew, hops of anions and hops of protons. Only forms in which every ligand is whole and bonded to the reacting atom, and no other metal atom has moved by over 1.6 Å, were counted. Those counts include a deeper search, from new starts and with more moves of anions, for the surface with 1 CF₃COO on its Ti atom and 1 H on its O atoms. Molecules' shapes and spins were searched with the learned potential OrbMol-v2. DFT relaxed the lowest one or few of each, and its own lowest is given. A lower form may exist."}, "known_errors": ["This sort missed our check against whether acetylacetone etches oxide powders continuously, a little or not at all, which tests only an order. Over 9 cases, the energy of an atom's whole removal from one flat face in r²SCAN+rVV10 put 7 of 20 like pairs (35%) in the measured order, where the mark was 75% and chance gives 50%. So these energies alone don't tell which oxides an acid etches. No other acid was tested. Split afterwards, 4 of 6 pairs of one valence were right, but only 3 of the other 14. The likely reason is that these energies lack the entropy of the gas that is used up, and so favour a metal that takes more ligands.", "A search with twice the effort and another seed led DFT to a form of one of the changed surfaces over 0.1 eV lower in 11 of 46 repeated cases (by up to 1.33 eV). Those repeats were made without any deeper search. On halides, slabs with 1.5 to 2.1 times the atoms changed 12 cases' energies by 0.076 eV on average (2.1% of their mean size), and by at most 0.22. VASP, on the same structures and where it found the same total moments, changed 26 cases' energies by 0.035 eV on average (1.3% of their mean size), and by at most 0.18. A finer k-mesh changed 24 cases' energies by 0.007 eV on average (0.2% of their mean size), and by at most 0.08.", "With two or more ligands on the atom, one search alone can miss a far lower form. ", "Molecules and crystals passed our check of the changes between like cases, against measured or tabulated enthalpies, which include the vibrations that these energies lack. r²SCAN+rVV10's mean errors, with their shares of the enthalpies' mean size, were 0.17 eV (5%) for 19 sublimations of halides, 0.10 eV (9%) for 13 gaseous dimers and adducts, 0.31 eV (33%) for 9 gas reactions that each exchange two to four F for Cl (half of it from InF₃ alone) and 0.33 eV (35%) for 4 reactions that form gaseous acetylacetonates. In the first two groups its values mostly lie above the enthalpies. On r²SCAN+rVV10's structures the four shares were 4, 8, 50 and 52% in HSE06-D3(BJ); 11, 10, 39 and 46% in rev-vdW-DF2; 43, 42, 41 and 53% in RPBE; 4, 5, 35 and 24% in ωB97M-V.", "Energies are electronic ones, extrapolated to no smearing, with no zero-point, thermal or entropy terms and no spin–orbit coupling. They hold for this slab and coverage, and the slab's size wasn't varied for this case.", "These are differences between minima. No barrier was calculated, nor any decomposition of the ligands, and each gas is the one written molecule, though some would condense or form larger ones."], "values": [{"quantity": "energy to take up the last ligand from its acid", "definition": "[the starting surface] + CF₃COOH → [the surface with 1 CF₃COO on its Ti atom and 1 H on its O atoms]", "eV": {"r²SCAN+rVV10": -1.54, "HSE06-D3(BJ)": -1.41, "rev-vdW-DF2": -1.23, "RPBE": -0.29, "ωB97M-V": -1.5}, "agreement": "The 4 methods with dispersion agree on the sign, and span 0.31 eV, or 20% of r²SCAN+rVV10's value. RPBE, without dispersion, has the same sign as r²SCAN+rVV10."}], "states": {"about": "All of these are r²SCAN+rVV10's, unless a key names another method. An atom's number is its place in the cell, and a bonded neighbour is any atom within about 1.3 times the sum of the covalent radii. A slab's gap and edges are those of the whole thin slab at its k-points, surface states and underside included, so they aren't the material's own. The dipole is the whole cell's, and is positive where its positive end is on top. Numbers differ from state to state. Positions are those of the reacting atom, its ligands and their bonded neighbours, or of the atoms around a vacancy, with the vacuum along +z.", "each": [{"state": "the starting surface", "formula": "Ti₆₄O₁₂₈", "bonded_neighbours_Å": {"Ti181": "O149 1.77, O189 1.82, O173 1.97, O175 1.97, O164 2.03"}, "bonds_that_tie_it_to_the_surface_Å": {"Ti181": [1.77, 1.82, 1.97, 1.97, 2.03]}, "bader_charges_e": {"Ti181": 2.29}, "gap_eV": {"r²SCAN+rVV10": 2.84, "HSE06-D3(BJ)": 3.98}, "band_edges_from_the_vacuum_eV": {"r²SCAN+rVV10": {"highest_filled": -7.83, "lowest_empty": -4.99}, "HSE06-D3(BJ)": {"highest_filled": -8.55, "lowest_empty": -4.58}}, "dipole_e_Å": 0.01, "positions_Å": "O149 4.03 8.75 16.42; O164 6.37 7.03 17.39; O173 4.08 6.37 18.14; O175 6.32 9.41 18.14; Ti181 4.79 8.19 17.92; O189 3.51 9.14 18.80"}, {"state": "the surface with 1 CF₃COO on its Ti atom and 1 H on its O atoms", "formula": "Ti₆₄C₂HO₁₃₀F₃", "other_starts_relaxed_by_dft_lie_higher_by_eV": [0.04, 0.15, 0.19], "bonded_neighbours_Å": {"Ti181": "O189 1.81, O149 1.88, O173 1.97, O175 1.98, O200 2.10, O164 2.10", "H193": "O188 0.97"}, "bonds_that_tie_it_to_the_surface_Å": {"Ti181": [1.81, 1.88, 1.97, 1.98, 2.1]}, "ligands'_bonds_to_metal_atoms_Å": ["CF₃COO: O194–Ti183 2.09, O200–Ti181 2.10"], "rise_from_its_starting_place_Å": 0.18, "bader_charges_e": {"Ti181": 2.35, "O194": -1.23, "O200": -1.24, "sum over the ligands": -0.72}, "gap_eV": {"r²SCAN+rVV10": 2.85, "HSE06-D3(BJ)": 3.98}, "band_edges_from_the_vacuum_eV": {"r²SCAN+rVV10": {"highest_filled": -8.04, "lowest_empty": -5.2}, "HSE06-D3(BJ)": {"highest_filled": -8.79, "lowest_empty": -4.81}}, "dipole_e_Å": -0.19, "positions_Å": "O149 3.91 8.71 16.50; O164 6.35 7.04 17.40; O173 4.05 6.39 18.18; O175 6.18 9.51 17.61; Ti181 4.76 8.22 18.10; Ti183 6.99 11.23 18.11; O188 8.61 7.55 18.82; O189 3.44 9.20 18.85; H193 8.01 6.98 19.32; O194 7.11 10.23 19.94; C195 6.65 9.16 20.40; C196 7.18 8.73 21.79; F197 6.19 8.73 22.68; F198 7.66 7.47 21.71; F199 8.16 9.51 22.22; O200 5.81 8.37 19.91"}, {"state": "CF₃COOH", "formula": "C₂HO₂F₃", "bonded_neighbours_Å": {"H1": "O2 0.97"}, "bader_charges_e": {"H1": 0.61, "O8": -1.18}}]}, "run_times": ["r²SCAN+rVV10 relaxation in our DFT code, with the learned potential PET-MAD choosing the steps, 5 runs (192 to 200 atoms): 89 to 400 s each on 16 vCPUs (AMD EPYC, Intel Xeon).", "r²SCAN+rVV10 single point in our DFT code, with a search for lower electronic states, 5 runs (192 to 200 atoms): 296 to 458 s each on 16 vCPUs (AMD EPYC, AMD EPYC 9755, Intel Xeon, Intel Xeon Platinum 8488C).", "search for low forms with the learned potential PET-MAD and D3(BJ), 4 runs (195 to 200 atoms): 2,236 to 7,698 s each on 16 vCPUs (AMD EPYC, Intel Xeon).", "search for low forms with the learned potential PET-MAD and D3(BJ) (192 atoms): 4,160 s on 32 vCPUs (AMD EPYC).", "rev-vdW-DF2 single point in our DFT code, with a search for lower electronic states, 2 runs (192 to 200 atoms): 201 to 206 s each on 16 vCPUs (AMD EPYC).", "RPBE single point in our DFT code, with a search for lower electronic states, 2 runs (192 to 200 atoms): 111 to 136 s each on 16 vCPUs (AMD EPYC, Intel Xeon).", "HSE06-D3(BJ) single point in our DFT code, with a search for lower electronic states (192 atoms): 30 s on one H200.", "ωB97M-V single point in our DFT code, with a search for lower electronic states (192 atoms): 55 s on one H200.", "HSE06-D3(BJ) single point in our DFT code, with a search for lower electronic states (200 atoms): 1,523 s on 16 vCPUs (AMD EPYC 9755).", "a run of our DFT code that needed more memory (200 atoms): 2,181 s on 16 vCPUs (Intel Xeon).", "ωB97M-V single point in our DFT code, with a search for lower electronic states (200 atoms): 2,895 s on 32 vCPUs (AMD EPYC 9755).", "search for a molecule's low forms with the learned potential OrbMol-v2 (8 atoms): 22 s on 8 vCPUs (AMD EPYC).", "r²SCAN+rVV10 relaxation of a molecule in our DFT code, with the learned potential OrbMol-v2 choosing the steps (8 atoms): 20 s on 16 vCPUs (AMD EPYC).", "r²SCAN+rVV10 single point of a molecule in our DFT code, with a search for lower electronic states (8 atoms): 38 s on 8 vCPUs (AMD EPYC).", "rev-vdW-DF2 single point of a molecule in our DFT code, with a search for lower electronic states (8 atoms): 27 s on 8 vCPUs (AMD EPYC).", "RPBE single point of a molecule in our DFT code, with a search for lower electronic states (8 atoms): 14 s on 8 vCPUs (AMD EPYC).", "HSE06-D3(BJ) single point of a molecule in our DFT code, with a search for lower electronic states (8 atoms): 15 s on one H200.", "ωB97M-V single point of a molecule in our DFT code, with a search for lower electronic states (8 atoms): 19 s on one H200."]}